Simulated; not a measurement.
{"formula": "CrRh9Pt2", "space_group": "P4/mmm", "property": "Bader charges", "method": {"name": "r²SCAN, with Bader's analysis of the density", "program": "our DFT code", "known_error": "In our tests on over 100 crystals, our DFT code's and VASP's mean charges of an element differed by 0.01 e in the median, and by about 0.3 e at most, in perchlorates, where our DFT code's match a calculation with all the electrons."}, "notes": ["Sites are numbered by element in the order of the structure's list, and are given only where an element's atoms differ by 0.05 e or more.", "A Bader charge is not an oxidation state: in a salt it's usually smaller, and in an alloy it also counts how the atoms share the space.", "Our own script averages the atoms' charges, and gives any maximum of the density on a bond between two like atoms of a non-metal or metalloid to those atoms.", "Electrons between the atoms, as in an electride, count as an atom's unless the density has a maximum there.", "The values leave out spin–orbit coupling.", "The remaining notes are on the crystal's structure and ground state.", "r²SCAN puts the magnetic metals Cr, Fe and Co too low in energy beside many of their compounds, so one that has been made can seem unstable, most of all where that element is among its competing phases.", "r²SCAN can give a metal moments that are too large, or that the real one lacks, and can choose the wrong order."], "caution": "The crystal's structure or ground state is in some doubt; see the notes after the results.", "values": {"mean_charges_e": {"Cr": 1.03, "Rh": -0.04, "Pt": -0.32}, "charges_of_unlike_sites_e": {"Rh1": -0.27, "Rh2": 0.11, "Rh3": 0.08, "Rh4": -0.13}, "mean_basin_volumes_Å3": {"Cr": 9.6, "Rh": 14.0, "Pt": 15.7}}, "structure": {"cell": {"a": 3.813, "c": 11.484}, "sites": [["Cr", "1a", 0, 0, 0], ["Rh", "1c", 0.5, 0.5, 0], ["Rh", "2e", 0, 0.5, 0.5], ["Rh", "2h", 0.5, 0.5, 0.3303], ["Rh", "4i", 0, 0.5, 0.1619], ["Pt", "2g", 0, 0, 0.3343]], "relaxed_in": "r²SCAN", "starting_structure": "a calculated one from the Alexandria database"}, "ground_state": {"method": "r²SCAN", "program": "our DFT code", "energy_above_hull_meV_per_atom": 34, "magnetic_order": "ferromagnetic", "kind_of_order_is_decided_in_this_method": false}, "notes_on_the_results": {"notes": ["The remaining notes are on the crystal's structure and ground state.", "The magnetic order is undecided, since the lowest states are too close to rank with confidence."]}, "run_times": {"this_property": ["Our DFT code, r²SCAN single point with Bader charges (12 atoms, 648 k-points, spin-polarised): 49 s on 16 vCPUs (AMD EPYC)."]}}